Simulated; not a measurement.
{"formula": "SrMnIrO6", "space_group": "P312", "property": "dielectric response", "method": {"name": "r²SCAN+U (U = 1.7 eV on Mn) finite displacements for the vibrations and the Born charges, by forces and Berry phases, and HSE06 perturbation theory for the electronic permittivity, at 0 K, in its magnetic order", "program": "dft", "known_error": "In our tests of this method on magnetic insulators in which HSE06 gave a value, most of them with a U, the electronic permittivity was typically 5% from the measured one (12 crystals, whose mean errors reached 10%), and the static one typically 7% (15, many measured at room temperature, whose mean errors reached 21%), but no tested crystal had a moment on a 4d or 5d metal."}, "notes": ["Perturbation theory here doesn't take r²SCAN with spin, so the electronic permittivity is HSE06's, on the same structure.", "The indices and the reflectance, at normal incidence, hold well below the gap and above the vibrations, and the polarisability is by Clausius and Mossotti's relation. A single permittivity is a mean over directions, and the single index and the reflectance follow from the mean electronic permittivity. The principal indices are listed lowest first, and the birefringence is their spread.", "Tensors have x along a and y in the plane of a and b, and a Born tensor is that of the atom at its site's listed position, with a row for each direction of the field.", "The listed frequencies are harmonic, at Γ and transverse, with each degenerate set given once. Stability away from Γ wasn't calculated.", "The static permittivity is for a cell that keeps its shape, so it leaves out any part from a piezoelectric strain.", "The values leave out spin–orbit coupling.", "The remaining notes are on the crystal's structure and ground state.", "The magnetic orders were compared without spin–orbit coupling, which is strong on Ir, and can change which is lowest.", "r²SCAN+U can choose the wrong magnetic order, or give one to a crystal that really has none."], "caution": "Some of these results are doubtful; see the notes after them.", "structure": {"cell": {"a": 5.08, "c": 5.366}, "sites": [["Sr", "1a", 0, 0, 0], ["Mn", "1d", "1/3", "2/3", 0.5], ["Ir", "1f", "2/3", "1/3", 0.5], ["O", "6l", 0.0045, 0.379, 0.6961]], "relaxed_in": "r²SCAN+U (U = 1.7 eV on Mn)", "starting_structure": "a calculated one from the Alexandria database"}, "values": {"static_permittivity": 15.0, "electronic_permittivity": 5.89, "ionic_permittivity": 9.06, "refractive_index": 2.43, "principal_refractive_indices": [1.889, 2.655, 2.655], "birefringence": 0.766, "reflectance_below_the_gap": 0.173, "electronic_polarisability_Å3_per_formula_unit": 17.7, "static_permittivity_tensor": [[17.9, 0, 0], [0, 17.9, 0], [0, 0, 9.08]], "electronic_permittivity_tensor": [[7.05, 0, 0], [0, 7.05, 0], [0, 0, 3.57]], "born_charges_e": [{"site": "Sr", "mean": 2.92, "tensor": [[2.45, 0, 0], [0, 2.45, 0], [0, 0, 3.86]]}, {"site": "Mn", "mean": 4.6, "tensor": [[6.28, 0, 0], [0, 6.28, 0], [0, 0, 1.23]]}, {"site": "Ir", "mean": 5.73, "tensor": [[7.06, 0, 0], [0, 7.06, 0], [0, 0, 3.06]]}, {"site": "O", "mean": -2.21, "tensor": [[-3.23, -0.87, -0.5], [-1.42, -2.03, 0.26], [-0.47, 0.34, -1.36]]}], "infrared_active_frequencies_cm-1": [122, 137, 182, 230, 270, 307, 349, 469, 498, 501, 590, 611, 634], "permittivity_that_each_adds": [1.49, 1.42, 0.02, 0.06, 0.09, 0.75, 0.4, 4.13, 0.04, 0.1, 0.07, 0.27, 0.23], "other_optical_frequencies_cm-1": [326, 608, 718], "highest_polar_longitudinal_frequency_cm-1": 710}, "ground_state": {"method": "r²SCAN+U", "program": "dft", "energy_above_hull_meV_per_atom": 0, "magnetic_order": "antiferromagnetic"}, "notes_on_the_results": {"notes": ["Of the 9.06 that the ions add to the mean permittivity, 4.13 comes from the vibration at 469 cm⁻¹ (kinetic energy 80% O and 17% Mn), 1.49 from that at 122 cm⁻¹ (79% Sr and 12% Ir) and 1.42 from that at 137 cm⁻¹ (64% Sr and 29% O). The polar vibrations' mean frequency, weighted by what each adds and taken over inverse squares, is 208 cm⁻¹.", "The lowest optical vibration's kinetic energy is 79% Sr and 12% Ir, and the highest one's 100% O.", "Where the gap without exact exchange is narrow or closed, as it is here, HSE06's electronic permittivity can be far off.", "For comparison, the crystal was relaxed again and calculated wholly in PBEsol, with a U of 2.5 eV on Ir and 3.9 eV on Mn. Its volume there is 0.8% smaller. Its gap on the k-mesh is then 0.50 eV. That gives a mean electronic permittivity of 7.42 and a static one of 15.8, with the lowest vibration at 121 cm⁻¹. That relaxation, and any run in PBEsol with phonons or Berry phases, count in this record's times, but not in its values.", "The remaining notes are on the crystal's structure and ground state.", "The crystal has moments on Ir, which has no U, and in our tests on such compounds the gap in r²SCAN+U was typically a third of HSE06's."]}, "run_times": {"this_property": ["r²SCAN+U finite-difference Γ-point phonons with their ground state (18 atoms, 108 k-points, spin-polarised): 4.7 min on 16 vCPUs (Intel Xeon).", "r²SCAN+U single point with Berry-phase polarisation, 10 runs (18 atoms, 256 k-points, spin-polarised): 6 s to 2.4 min each on 16 vCPUs, summing to 10 min.", "HSE06 single point (18 atoms, 48 k-points, spin-polarised): 51 s on 16 vCPUs (Intel Xeon).", "HSE06 DFPT permittivity and Born charges with their ground state (18 atoms, 48 k-points, further k-points of its own for the field's response, spin-polarised): 4.4 min on 32 vCPUs (Intel Xeon).", "PBEsol+U single point, 7 runs (18 atoms, spin-polarised): from 11 s (48 k-points) to 28 s (256 k-points) on 4 vCPUs (AMD EPYC), summing to 2.3 min.", "PBEsol+U search for the lowest filling of the orbitals (18 atoms, 12 k-points, spin-polarised, light settings): 6 s on 4 vCPUs (AMD EPYC).", "PBEsol+U relaxation (18 atoms, 108 k-points, spin-polarised, 5 steps): 13 s on 16 vCPUs (AMD EPYC).", "PBEsol+U single point with band energies, 3 runs (18 atoms, 256 k-points, spin-polarised): from 12 s (bands at 16 k-points) to 23 s (bands at 87 k-points) on 16 vCPUs (AMD EPYC), summing to 48 s.", "PBEsol+U DFPT Γ-point phonons, permittivity and Born charges with their ground state (18 atoms, 256 k-points, further k-points of its own for the field's response, spin-polarised): 3.6 min on 16 vCPUs (Intel Xeon).", "Together these used 8.0 vCPU-hours."]}}